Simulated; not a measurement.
{"material": "amorphous SiO₂/largely crystalline HfO₂ with an oxide layer of 50% B and 50% Bi", "family": "dipole layers between amorphous silica and largely crystalline hafnia", "design": {"dopant": "Bi", "codopant": "B", "share": 50}, "added_cations_1e14_per_cm2": {"B": 3.63, "Bi": 3.63}, "method": "Learned potentials made this structure. NEP89 quenched the two films, and PET-MAD relaxed them, and then, with every mass set to 25 u, melted the middle of the stack at 5000 K, held it at 3200 K for 4.5 ps, cooled it to 1400 K in 9 ps and then to 100 K, and relaxed it. r²SCAN at 500 eV (PAW, Γ point, dipole correction) then relaxed it for up to 12 steps, towards 0.12 eV/Å. Atoms tagged 0 stayed where the potentials put them, and those tagged 2 moved as one body. The undoped stacks' and crystalline oxides' values were calculated beforehand in the DFT code, with the same PAW files. A threshold shift is the vacuum step of a blank, which is the same stack with a layer of HfO₂, less this stack's.", "check_against_measurements": "This method missed its check: for six elements, differences between mean shifts were 0.32 V off, where 0.25 was allowed and predicting no change gives 0.44. That supports a large change's direction, and not its size. The other quantities are unchecked. No measured shift was compared for B. No measured shift was compared for Bi.", "limits": "There is no silicon channel, gate metal or fixed charge, and the layer was put at the interface by hand. The potentials have no explicit long-range electrostatics. PET-MAD's energies favour large dipoles more than r²SCAN's do, so it probably exaggerates differences between layers. The slab's free faces can set its gap. The melt's height is fixed by an assumed volume for each oxide, which the added thickness mostly repeats.", "note": "This is one small glass. Its step scatters from glass to glass by 0.6 to 1.2 V, depending on the layer, so only the mean of many is a prediction. A state's shares are as the DFT code divides it among the atoms, and another division would give other shares.", "zero_of_the_shifts": "The blank only adds HfO₂ to HfO₂, which should shift nothing, yet its vacuum step lies 0.26 ± 0.05 V from that of the stack with no layer, for an unknown cause. So the zero of these shifts is unsure by about that much, and those from the blank were mostly more negative than the measured ones.", "threshold_shift_of_all_cells_V": {"mean": -0.601, "standard_error": 0.066, "cells": 128, "mean_from_the_stack_with_no_layer": -0.336}, "r2SCAN": {"vacuum_step_hafnia_less_silica_eV": -1.197, "slab_gap_eV": 3.503, "highest_filled_state_shares": {"O": 0.87, "Si": 0.04, "Hf": 0.0, "B": 0.0, "Bi": 0.09}, "lowest_empty_state_shares": {"O": 0.45, "Si": 0.0, "Hf": 0.16, "B": 0.0, "Bi": 0.39}, "threshold_shift_V": -0.387, "largest_force_left_eV_per_angstrom": 0.046, "dopants": {"B": {"effective_coordination_number": 3.21, "oxygen_bond_angstrom": 1.398, "share_of_its_oxygens_on_Si": 0.42, "share_of_its_oxygens_on_Hf": 0.5}, "Bi": {"effective_coordination_number": 3.87, "oxygen_bond_angstrom": 2.245, "share_of_its_oxygens_on_Si": 0.36, "share_of_its_oxygens_on_Hf": 0.64}}, "Si_O_Si_bridges": 42, "oxygens_on_one_Si": 12, "O_O_bonds": 0}, "structure_from_the_learned_potentials": {"cell_angstrom": [10.5, 10.5, 29.0], "elements": "O O Si O O O O Si O O O Si O O O Si O Si Si O O O O O O O Si O Si Si O O O Si O O Si O Si O Si O O O O Si O O Si O Si O O O O Si O O Si O O Si Si O O Si Si O Si Si O O O Hf O Hf O Hf Hf Hf Hf Hf O O O O O Hf O O O O O O O Hf O Hf O Hf O Hf O O Hf O Hf O Hf O O O Hf O O O O Hf O O O O O Hf O Hf Hf O O O Hf O Hf O O O O Hf O Hf O O O O O O O B Bi O Bi Bi O B B O O O Bi O O O O B", "tags": "01110110011110011111010011011001010100000110011000001100011110110000110111122212122222121112121122212221112212111122212212121121121111112222212111111111111111111111", "positions_angstrom": [[8.967, 6.445, 8.219], [1.595, 8.574, 14.643], [0.857, 7.984, 16.004], [4.914, 6.676, 9.857], [9.405, 0.626, 8.105], [8.334, 7.315, 12.9], [9.435, 4.816, 10.357], [9.169, 3.607, 6.35], [5.308, 5.463, 5.391], [2.326, 3.138, 12.872], [8.661, 2.705, 11.782], [7.367, 6.688, 11.737], [3.432, 7.788, 11.684], [7.286, 8.563, 7.983], [1.901, 3.538, 7.632], [0.687, 10.485, 12.033], [8.404, 0.3, 10.603], [2.057, 4.387, 8.976], [9.606, 10.437, 9.582], [2.85, 9.446, 9.713], [4.008, 9.13, 7.472], [3.677, 4.63, 9.05], [6.119, 5.39, 7.824], [0.86, 5.498, 8.892], [4.669, 10.275, 11.385], [9.866, 4.861, 12.975], [3.455, 10.267, 8.467], [7.452, 5.068, 11.84], [3.329, 9.356, 11.256], [6.698, 5.622, 6.272], [3.082, 10.198, 5.31], [10.224, 9.308, 12.514], [2.336, 0.606, 7.643], [7.488, 0.782, 14.806], [7.866, 4.524, 5.925], [0.436, 0.326, 10.426], [9.377, 0.523, 6.478], [7.292, 7.122, 5.916], [1.704, 3.716, 6.029], [3.676, 7.601, 5.176], [1.979, 0.696, 6.048], [2.239, 10.022, 12.206], [5.809, 6.928, 12.212], [3.804, 6.419, 7.356], [4.608, 0.813, 8.99], [3.026, 3.614, 11.512], [6.382, 1.71, 10.95], [8.884, 2.026, 6.026], [8.414, 7.812, 8.893], [9.402, 3.874, 7.935], [4.685, 5.792, 8.547], [0.396, 0.261, 5.901], [1.83, 3.695, 10.413], [2.542, 4.317, 15.355], [2.661, 4.949, 5.466], [9.754, 5.168, 8.84], [0.123, 4.007, 5.668], [2.159, 7.629, 16.937], [7.784, 1.35, 11.677], [3.759, 5.092, 11.758], [7.712, 7.341, 10.3], [7.172, 8.71, 6.349], [8.911, 4.301, 11.815], [3.994, 2.414, 11.052], [8.358, 9.813, 5.98], [4.127, 9.036, 5.855], [3.829, 6.07, 5.773], [2.122, 2.226, 5.472], [4.437, 6.542, 11.415], [4.922, 1.184, 10.576], [5.762, 9.239, 5.683], [9.606, 8.831, 9.255], [0.08, 6.696, 15.245], [4.436, 0.387, 16.433], [3.887, 1.656, 19.912], [3.765, 9.41, 22.289], [0.264, 5.528, 23.769], [2.012, 1.573, 23.392], [5.739, 5.538, 19.692], [7.261, 4.166, 22.299], [6.898, 3.741, 16.48], [2.014, 6.825, 23.397], [9.003, 5.576, 21.818], [7.265, 7.973, 23.824], [9.001, 0.325, 21.806], [0.263, 7.971, 23.82], [7.096, 9.456, 20.095], [0.263, 4.162, 22.294], [2.001, 7.048, 19.542], [3.818, 9.583, 20.22], [7.529, 1.499, 19.686], [5.516, 8.295, 22.008], [5.694, 4.281, 18.121], [2.012, 5.575, 21.814], [5.154, 9.645, 17.958], [3.176, 8.384, 18.7], [7.261, 2.72, 23.822], [7.263, 9.411, 22.289], [9.01, 3.049, 22.006], [8.831, 3.051, 19.542], [9.012, 8.295, 22.005], [0.262, 9.41, 22.291], [7.258, 0.278, 23.764], [1.98, 2.874, 18.873], [6.65, 8.205, 18.001], [0.235, 9.595, 20.158], [9.009, 1.575, 23.392], [5.511, 3.049, 22.008], [1.87, 0.929, 19.655], [5.514, 5.577, 21.816], [7.872, 8.111, 16.305], [5.437, 4.752, 15.417], [3.832, 5.783, 16.013], [0.165, 5.661, 17.967], [3.764, 0.276, 23.762], [2.015, 3.046, 22.003], [0.263, 2.719, 23.815], [8.974, 10.436, 19.635], [5.51, 0.326, 21.804], [3.764, 7.97, 23.82], [8.326, 9.648, 17.877], [2.013, 8.296, 22.005], [7.354, 4.302, 20.252], [5.515, 6.824, 23.402], [7.486, 6.673, 19.074], [3.978, 3.073, 18.398], [5.511, 1.571, 23.392], [7.603, 0.738, 13.17], [3.882, 4.476, 20.123], [0.255, 0.278, 23.762], [5.54, 0.457, 19.636], [10.253, 1.548, 19.454], [1.906, 5.084, 19.391], [2.479, 10.348, 18.122], [4.904, 7.266, 19.099], [0.012, 4.417, 20.171], [7.26, 5.529, 23.78], [9.012, 6.826, 23.401], [3.76, 2.718, 23.822], [3.763, 4.162, 22.296], [2.01, 0.323, 21.809], [3.132, 5.028, 17.776], [3.763, 5.528, 23.771], [8.059, 5.268, 15.824], [1.708, 2.133, 14.858], [8.576, 3.567, 17.7], [8.577, 10.309, 15.5], [2.588, 2.977, 15.509], [10.164, 4.726, 16.116], [3.659, 9.481, 15.31], [9.574, 6.568, 19.711], [10.499, 7.168, 12.954], [0.646, 1.387, 12.873], [2.985, 8.415, 14.828], [8.811, 9.298, 16.484], [10.212, 8.906, 16.63], [3.545, 7.179, 14.603], [3.494, 2.344, 16.385], [6.813, 6.819, 14.922], [5.974, 0.364, 15.271], [5.413, 1.654, 17.878], [7.589, 2.331, 15.312], [5.511, 7.096, 16.66], [1.532, 2.212, 13.491]]}, "structure_after_r2SCAN": {"cell_angstrom": [10.5, 10.5, 29.0], "elements": "O O Si O O O O Si O O O Si O O O Si O Si Si O O O O O O O Si O Si Si O O O Si O O Si O Si O Si O O O O Si O O Si O Si O O O O Si O O Si O O Si Si O O Si Si O Si Si O O O Hf O Hf O Hf Hf Hf Hf Hf O O O O O Hf O O O O O O O Hf O Hf O Hf O Hf O O Hf O Hf O Hf O O O Hf O O O O Hf O O O O O Hf O Hf Hf O O O Hf O Hf O O O O Hf O Hf O O O O O O O B Bi O Bi Bi O B B O O O Bi O O O O B", "tags": "01110110011110011111010011011001010100000110011000001100011110110000110111122212122222121112121122212221112212111122212212121121121111112222212111111111111111111111", "positions_angstrom": [[8.967, 6.445, 8.219], [1.19, 8.895, 14.557], [0.483, 8.264, 15.911], [4.881, 6.696, 9.841], [9.405, 0.626, 8.105], [8.214, 7.374, 12.875], [9.445, 4.874, 10.377], [9.169, 3.607, 6.35], [5.308, 5.463, 5.391], [2.303, 3.131, 12.877], [8.632, 2.754, 11.73], [7.302, 6.704, 11.702], [3.382, 7.809, 11.648], [7.286, 8.563, 7.983], [1.901, 3.538, 7.632], [0.621, 10.544, 11.982], [8.38, 0.345, 10.598], [2.052, 4.385, 8.976], [9.577, 10.454, 9.58], [2.822, 9.467, 9.708], [4.008, 9.13, 7.472], [3.672, 4.632, 9.052], [6.119, 5.39, 7.824], [0.86, 5.498, 8.892], [4.605, 10.32, 11.405], [9.751, 4.898, 13.032], [3.455, 10.267, 8.467], [7.398, 5.091, 11.783], [3.278, 9.384, 11.254], [6.698, 5.622, 6.272], [3.082, 10.198, 5.31], [10.072, 9.414, 12.406], [2.336, 0.606, 7.643], [7.175, 1.051, 14.725], [7.866, 4.524, 5.925], [0.421, 0.378, 10.377], [9.377, 0.523, 6.478], [7.292, 7.122, 5.916], [1.704, 3.716, 6.029], [3.676, 7.601, 5.176], [1.979, 0.696, 6.048], [2.145, 10.005, 12.192], [5.743, 6.937, 12.175], [3.804, 6.419, 7.356], [4.608, 0.813, 8.99], [2.994, 3.621, 11.514], [6.354, 1.767, 10.829], [8.884, 2.026, 6.026], [8.414, 7.812, 8.893], [9.402, 3.874, 7.935], [4.685, 5.792, 8.547], [0.396, 0.261, 5.901], [1.807, 3.69, 10.409], [2.148, 4.66, 15.231], [2.661, 4.949, 5.466], [9.754, 5.168, 8.84], [0.123, 4.007, 5.668], [1.812, 7.924, 16.805], [7.722, 1.428, 11.614], [3.703, 5.113, 11.75], [7.671, 7.352, 10.277], [7.172, 8.71, 6.349], [8.868, 4.348, 11.814], [3.968, 2.434, 11.054], [8.358, 9.813, 5.98], [4.127, 9.036, 5.855], [3.829, 6.07, 5.773], [2.122, 2.226, 5.472], [4.371, 6.559, 11.384], [4.889, 1.209, 10.563], [5.762, 9.239, 5.683], [9.59, 8.84, 9.283], [-0.244, 6.97, 15.123], [4.09, 0.718, 16.279], [3.454, 1.982, 19.757], [3.314, 9.754, 22.137], [-0.188, 5.873, 23.617], [1.561, 1.918, 23.241], [5.295, 5.849, 19.537], [6.809, 4.51, 22.147], [6.472, 4.067, 16.303], [1.562, 7.17, 23.245], [8.552, 5.921, 21.666], [6.814, 8.318, 23.672], [8.55, 0.67, 21.654], [-0.188, 8.316, 23.668], [6.65, 9.791, 19.95], [-0.188, 4.507, 22.143], [1.596, 7.368, 19.392], [3.368, 9.921, 20.076], [7.093, 1.83, 19.545], [5.065, 8.64, 21.856], [5.267, 4.613, 17.941], [1.561, 5.92, 21.662], [4.74, 9.974, 17.818], [2.776, 8.714, 18.571], [6.809, 3.065, 23.67], [6.811, 9.756, 22.138], [8.558, 3.394, 21.854], [8.381, 3.388, 19.387], [8.561, 8.64, 21.853], [-0.189, 9.755, 22.139], [6.806, 0.623, 23.612], [1.554, 3.203, 18.688], [6.241, 8.534, 17.896], [-0.165, 9.974, 20.006], [8.557, 1.92, 23.24], [5.06, 3.394, 21.856], [1.434, 1.25, 19.49], [5.063, 5.922, 21.664], [7.496, 8.422, 16.214], [5.046, 5.109, 15.239], [3.455, 6.14, 15.89], [-0.229, 5.963, 17.776], [3.313, 0.62, 23.61], [1.563, 3.391, 21.851], [-0.188, 3.064, 23.663], [8.558, 10.785, 19.513], [5.059, 0.671, 21.652], [3.312, 8.315, 23.668], [7.946, 9.938, 17.79], [1.562, 8.641, 21.853], [6.895, 4.622, 20.1], [5.063, 7.169, 23.25], [7.068, 6.971, 18.92], [3.558, 3.39, 18.246], [5.06, 1.916, 23.24], [7.398, 0.898, 13.11], [3.451, 4.795, 19.966], [-0.196, 0.623, 23.61], [5.115, 0.794, 19.496], [9.807, 1.9, 19.288], [1.477, 5.41, 19.203], [2.062, 10.677, 17.972], [4.504, 7.602, 18.98], [-0.454, 4.76, 19.998], [6.808, 5.874, 23.628], [8.56, 7.171, 23.249], [3.308, 3.063, 23.67], [3.312, 4.507, 22.144], [1.559, 0.668, 21.658], [2.738, 5.362, 17.63], [3.312, 5.873, 23.619], [7.659, 5.575, 15.635], [1.258, 2.476, 14.821], [8.123, 3.908, 17.549], [8.268, 10.626, 15.469], [2.198, 3.326, 15.396], [9.76, 4.979, 15.899], [3.241, 9.86, 15.169], [9.168, 6.872, 19.493], [10.364, 7.329, 12.891], [0.559, 1.439, 12.812], [2.589, 8.769, 14.714], [8.445, 9.577, 16.422], [9.834, 9.139, 16.579], [3.166, 7.546, 14.487], [3.157, 2.693, 16.208], [6.454, 7.179, 14.798], [5.657, 0.603, 15.151], [5.02, 1.982, 17.742], [7.193, 2.622, 15.174], [5.128, 7.417, 16.536], [1.339, 2.34, 13.455]]}, "run_times": ["melt and quench of 2 cells with the learned potential PET-MAD, 64 runs (164 atoms): 2,165 to 8,249 s each on 4 vCPUs (AMD EPYC, Intel Xeon).", "r²SCAN relaxation, 128 runs (164 atoms): 113 to 926 s each on 16 vCPUs (AMD EPYC, Intel Xeon).", "HSE06 single point, 4 runs (164 atoms): 850 to 1,168 s each on 16 vCPUs (Intel Xeon)."]}